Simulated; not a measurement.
{"formula": "CoRh3Zn2", "space_group": "P4/mmm", "property": "Bader charges", "method": {"name": "r²SCAN, with Bader's analysis of the density", "program": "our DFT code", "known_error": "In our tests on over 100 crystals, our DFT code's and VASP's mean charges of an element differed by 0.01 e in the median, and by about 0.3 e at most, in perchlorates, where our DFT code's match a calculation with all the electrons."}, "notes": ["A Bader charge is not an oxidation state: in a salt it's usually smaller, and in an alloy it also counts how the atoms share the space.", "Our own script averages the atoms' charges, and gives any maximum of the density on a bond between two like atoms of a non-metal or metalloid to those atoms.", "Electrons between the atoms, as in an electride, count as an atom's unless the density has a maximum there.", "The remaining notes are on the crystal's structure and ground state.", "r²SCAN puts the magnetic metals Cr, Fe and Co too low in energy beside many of their compounds, so one that has been made can seem unstable, most of all where that element is among its competing phases.", "r²SCAN can give a metal moments that are too large, or that the real one lacks, and can choose the wrong order."], "caution": "The crystal's structure or ground state is in some doubt; see the notes after the results.", "values": {"mean_charges_e": {"Co": 0.5, "Rh": -0.46, "Zn": 0.44}, "mean_basin_volumes_Å3": {"Co": 10.2, "Rh": 16.0, "Zn": 10.6}}, "structure": {"cell": {"a": 2.979, "c": 8.945}, "sites": [["Co", "1a", 0, 0, 0], ["Rh", "1d", 0.5, 0.5, 0.5], ["Rh", "2h", 0.5, 0.5, 0.1614], ["Zn", "2g", 0, 0, 0.3344]], "relaxed_in": "r²SCAN", "starting_structure": "a calculated one from the Alexandria database"}, "ground_state": {"method": "r²SCAN", "program": "our DFT code", "energy_above_hull_meV_per_atom": 8, "magnetic_order": "ferromagnetic"}, "notes_on_the_results": {"notes": ["The remaining notes are on the crystal's structure and ground state.", "The ground state leaves out spin–orbit coupling, which is strong on Rh, and can change or remove the moments, and with them the order and any gap."]}, "run_times": {"this_property": ["Our DFT code, r²SCAN single point with Bader charges (6 atoms, 1,152 k-points, spin-polarised): 67 s on 4 vCPUs (AMD EPYC)."]}}